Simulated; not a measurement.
{"formula": "Sc2CoNi", "space_group": "Amm2", "property": "magnetic ground state among collinear orders", "method": {"name": "r²SCAN", "program": "dft", "known_error": "On metals of V to Ni other than oxides and halides in our tests, it told rightly whether a magnet has a net moment or is an antiferromagnet in 82 of 96, made strong magnets' net moments 14% too large on average, and gave moments to 13 of 22 that have no magnetic order. Its competing phases and elements may have used any of our builds. Put on one zero, their energies agreed within 0.13 meV per atom in nine of ten, but about one magnetic run in fifty ended in another state."}, "notes": ["The moments are spins alone, and a site's is that within a sphere whose radius is about 0.4 of its atom's shortest bond.", "A label such as Sc2 counts that element's sites, in the structure's order.", "r²SCAN puts the magnetic metals Cr, Fe and Co too low in energy beside many of their compounds, so one that has been made can seem unstable, most of all where that element is among its competing phases.", "Plain r²SCAN's moments in the antiferromagnetic metals that we tested were about right where the measured ones are large, but 1 to 2 μB too high where those are about 2 μB or less. Plain r²SCAN also gives moments, small or large, to many metals that have no magnetic order."], "caution": "Some of these results are doubtful; see the notes after them.", "values": {"magnetic_order": "antiferromagnetic", "kind_of_order_is_decided_in_this_method": true, "net_moment_μB_per_formula_unit": 0.0, "site_moments_μB": {"Sc2": [0.18, -0.18], "Co": [1.25, -1.25], "Ni": [0.14, -0.14]}, "list_of_orders": [{"order": "parallel spins", "energy_meV_per_magnetic_atom": 0}, {"order": "the ground state's order (spins opposed in none of the Co–Co pairs at 3.53 Å, none at 3.71 Å and all at 5.39 Å)", "energy_meV_per_magnetic_atom": 1.3}, {"order": "spins opposed in none of the Co–Co pairs at 3.53 Å, half at 3.71 Å and all at 5.39 Å", "energy_meV_per_magnetic_atom": 22}, {"order": "spins opposed in none of the Co–Co pairs at 3.53 Å, all at 3.71 Å and none at 5.39 Å", "energy_meV_per_magnetic_atom": 39}, {"order": "spins opposed in all of the Co–Co pairs at 3.53 Å, none at 3.71 Å and half at 5.39 Å", "energy_meV_per_magnetic_atom": 53}]}, "structure": {"cell": {"a": 3.828, "b": 3.49, "c": 9.924}, "sites": [["Sc", "2a", 0, 0, 0], ["Sc", "2b", 0.5, 0, 0.29], ["Co", "2a", 0, 0, 0.7146], ["Ni", "2b", 0.5, 0, 0.5717]], "relaxed_in": "r²SCAN", "starting_structure": "a calculated one from the Alexandria database"}, "ground_state": {"method": "r²SCAN", "program": "dft", "energy_above_hull_meV_per_atom": 140}, "notes_on_the_results": {"notes": ["By their coarse meshes of k-points, the list's energies can be several meV off.", "The crystal lies 140 meV per atom above another structure of this formula, one from Alexandria in space group P4/mmm.", "Spins are parallel out to 5.18 Å, and opposed in all of the Co–Co pairs at 5.26 Å and in all at 6.51 Å. The spins form alternating (001) layers, 5.0 Å apart.", "This is the lowest state found from eight collinear starts. The list's distances and energies, per Co, are from rougher runs with fewer k-points, on the structure relaxed from parallel spins. With the two compared states relaxed and with the full k-points, this state lies 6.6 meV per Co below parallel spins. The list leaves out further states, from +47 up."]}}